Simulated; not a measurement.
{"formula": "C10H14Cl2N4O7P2", "space_group": "C2/c", "property": "Bader charges", "method": {"name": "r²SCAN+rVV10, with Bader's analysis of the density", "program": "our DFT code", "known_error": "In our tests on over 100 crystals, our DFT code's and VASP's mean charges of an element differed by 0.01 e in the median, and by about 0.3 e at most, in perchlorates, where our DFT code's match a calculation with all the electrons."}, "notes": ["Sites are numbered by element in the order of the structure's list, and are given only where an element's atoms differ by 0.05 e or more.", "A Bader charge is not an oxidation state: in a salt it's usually smaller, and in an alloy it also counts how the atoms share the space.", "Our own script averages the atoms' charges, and gives any maximum of the density on a bond between two like atoms of a non-metal or metalloid to those atoms.", "The remaining notes are on the crystal's structure and ground state.", "In a crystal of molecules, the gap in r²SCAN+rVV10 was typically 35 to 45% narrower than by G₀W₀ in our tests."], "values": {"mean_charges_e": {"C": 0.35, "H": 0.38, "P": 3.87, "O": -1.54, "N": -1.36, "Cl": -0.22}, "charges_of_unlike_sites_e": {"C1": 1.13, "C2": 0.51, "C3": 0.0, "C4": 0.11, "C5": 0.01, "H1": 0.56, "H2": 0.51, "H3": 0.19, "H4": 0.52, "H5": 0.12, "H6": 0.12, "H7": 0.68, "O1": -1.61, "O2": -1.54, "O3": -1.49, "O4": -1.54}, "mean_basin_volumes_Å3": {"C": 9.4, "H": 3.6, "P": 2.9, "O": 17.4, "N": 14.5, "Cl": 31.6}}, "structure": {"cell": {"a": 16.771, "b": 11.08, "c": 11.107, "beta": 129.59}, "sites": [["C", "8f", 0.1222, 0.1736, 0.4041], ["C", "8f", 0.123, 0.2126, 0.1937], ["C", "8f", 0.1276, 0.2993, 0.4312], ["C", "8f", 0.1315, 0.334, 0.2214], ["C", "8f", 0.1325, 0.3783, 0.3411], ["H", "8f", 0.1041, 0.0445, 0.2515], ["H", "8f", 0.1249, 0.0013, 0.4709], ["H", "8f", 0.119, 0.1731, 0.1008], ["H", "8f", 0.1096, 0.1125, 0.5664], ["H", "8f", 0.129, 0.3298, 0.5253], ["H", "8f", 0.1374, 0.475, 0.3605], ["H", "8f", 0.2277, 0.3175, 0.8852], ["P", "8f", 0.1023, 0.1914, 0.7986], ["O", "4e", 0, 0.7415, 0.25], ["O", "8f", 0.0682, 0.0935, 0.6807], ["O", "8f", 0.1573, 0.2962, 0.7824], ["O", "8f", 0.1662, 0.148, 0.9651], ["N", "8f", 0.1213, 0.0909, 0.4892], ["N", "8f", 0.1182, 0.1363, 0.2837], ["Cl", "8f", 0.1421, 0.4304, 0.1105]], "relaxed_in": "r²SCAN+rVV10", "starting_structure": "a measured one from the Crystallography Open Database"}, "ground_state": {"method": "r²SCAN+rVV10", "program": "our DFT code", "energy_above_hull_meV_per_atom": 172, "magnetic_order": "none"}, "run_times": {"this_property": ["Our DFT code, r²SCAN+rVV10 single point with Bader charges (78 atoms, 60 k-points): 65 s on 16 vCPUs (Intel Xeon)."]}}